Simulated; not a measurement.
{"formula": "CaLa3Fe4O12", "space_group": "Pm", "property": "magnetic ground state among collinear orders", "method": {"name": "r²SCAN+U (U = 2.5 eV on Fe)", "program": "dft", "known_error": "On oxides and halides with a U in our tests, it told rightly whether a magnet has a net moment or is an antiferromagnet in 158 of 184, missed measured ordered moments by 0.3 μB on average, and gave an order to 10 of 11 that really have none. Its competing phases and elements may have used one too. Put on one zero, their energies agreed within 0.13 meV per atom in nine of ten, but about one magnetic run in fifty ended in another state."}, "notes": ["The moments are spins alone, and a site's is that within a sphere whose radius is about 0.4 of its atom's shortest bond.", "A label such as Fe1 counts that element's sites, in the structure's order."], "caution": "Some of these results are doubtful; see the notes after them.", "structure": {"cell": {"a": 5.494, "b": 7.836, "c": 5.514, "beta": 89.35}, "sites": [["Ca", "1a", 0.0026, 0, -0.0059], ["La", "1a", 0.487, 0, 0.5024], ["La", "1b", 0.4968, 0.5, 0.5621], ["La", "1b", 0.986, 0.5, 0.0605], ["Fe", "2c", 0.4921, 0.2444, 0.0316], ["Fe", "2c", 0.9921, 0.2453, 0.5317], ["O", "1a", 0.5747, 0, 0.0446], ["O", "1a", 0.9208, 0, 0.5572], ["O", "1b", 0.0609, 0.5, 0.5179], ["O", "1b", 0.4218, 0.5, 0.0262], ["O", "2c", 0.2086, 0.2072, 0.2475], ["O", "2c", 0.2768, 0.216, 0.7473], ["O", "2c", 0.7095, 0.2881, 0.3153], ["O", "2c", 0.7706, 0.2912, 0.8115]], "relaxed_in": "r²SCAN+U (U = 2.5 eV on Fe)", "starting_structure": "a calculated one from the Materials Project"}, "values": {"magnetic_order": "antiferromagnetic", "kind_of_order_is_decided_in_this_method": true, "net_moment_μB_per_formula_unit": 0.0, "site_moments_μB": {"Fe1": [3.81, -3.81], "Fe2": [3.81, -3.81], "O5": [0.1, -0.1], "O8": [0.09, -0.09]}, "list_of_orders": [{"order": "the ground state's order (spins opposed in all of the Fe1–Fe1 pairs at 3.83 Å, all of the Fe2–Fe2 pairs at 3.84 Å, half of the Fe1–Fe2 pairs at 3.91 Å, all of the Fe2–Fe2 pairs at 3.97 Å and all of the Fe1–Fe1 pairs at 5.53 Å)", "energy_meV_per_magnetic_atom": -70}, {"order": "spins opposed in all of the Fe1–Fe1 pairs at 3.83 Å, all of the Fe2–Fe2 pairs at 3.84 Å, half of the Fe1–Fe2 pairs at 3.91 Å, none of the Fe2–Fe2 pairs at 3.97 Å and all of the Fe1–Fe1 pairs at 5.53 Å", "energy_meV_per_magnetic_atom": -65}, {"order": "spins opposed in none of the Fe1–Fe1 pairs at 3.83 Å, none of the Fe2–Fe2 pairs at 3.84 Å, all of the Fe1–Fe2 pairs at 3.91 Å, none of the Fe2–Fe2 pairs at 3.97 Å and none of the Fe1–Fe1 pairs at 5.53 Å", "energy_meV_per_magnetic_atom": -63}, {"order": "spins opposed in all of the Fe1–Fe1 pairs at 3.83 Å, all of the Fe2–Fe2 pairs at 3.84 Å, all of the Fe1–Fe2 pairs at 3.91 Å, all of the Fe2–Fe2 pairs at 3.97 Å and none of the Fe1–Fe1 pairs at 5.53 Å", "energy_meV_per_magnetic_atom": -33}, {"order": "parallel spins", "energy_meV_per_magnetic_atom": 0}]}, "ground_state": {"method": "r²SCAN+U", "program": "dft", "energy_above_hull_meV_per_atom": 10}, "notes_on_the_results": {"notes": ["By their coarse meshes of k-points, the list's energies can be several meV off.", "Spins are opposed in all of the Fe1–Fe1 pairs at 3.83 Å and in all of the Fe2–Fe2 pairs at 3.84 Å. The pairs that O bridges at over 140° are Fe–O–Fe at 3.83 to 4.00 Å (153 to 160°), all opposed; and Fe–O–Fe at 3.87 Å (155 to 157°), all parallel.", "This is the lowest state found from 35 collinear starts. The list's distances and energies, per Fe, are from rougher runs with fewer k-points, on the structure relaxed from parallel spins. With the two compared states relaxed and with the full k-points, this state lies 78 meV per Fe below parallel spins. The list leaves out further states, from −56 up.", "The electrons with a U may settle in several states, and this is the lowest that a search found in this cell.", "The ground state's Fermi level lies about 0.4 eV below a gap of about 1.6 eV, with 2 holes between them for every 40 atoms. A functional without exact exchange, or a high symmetry, can spread out a carrier that the real crystal traps.", "The crystal comes out as a metal with its U, which suits insulators: a U favours moments, and an order of charges or orbitals that would open a gap can be missed."]}}